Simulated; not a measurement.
{"formula": "TiOS", "space_group": "P2_1/m", "property": "band gap", "method": {"name": "HSE06, without phonons or spin–orbit coupling, but for the values that name the coupling", "program": "dft", "known_error": "In our tests on 150 semiconductors to which it gave 1 to 4 eV, HSE06 missed the measured gap by 0.3 eV on average, and was up to about 1 eV too narrow in ionic ones."}, "notes": ["HSE06's band edges were sought on its k-mesh, at points where the ground state's bands lie at or near their edges, and where its own levels pointed to a narrower gap. So a place that symmetry doesn't fix is usually taken from those bands, and is only rough.", "Coordinates of k are in the reciprocal axes of the conventional cell."], "caution": "The crystal's structure or ground state is in some doubt; see the notes after the results.", "structure": {"cell": {"a": 5.49, "b": 3.214, "c": 5.987, "beta": 110.87}, "sites": [["Ti", "2e", 0.2351, 0.25, 0.0095], ["O", "2e", 0.8459, 0.25, 0.8512], ["S", "2e", 0.6808, 0.25, 0.2657]], "relaxed_in": "r²SCAN+rVV10", "starting_structure": "a calculated one from the Alexandria database"}, "values": {"band_gap_eV": 1.54, "gap_type": "indirect", "valence_top_at": "Γ", "conduction_bottom_at": "near k = (0.5, 0.32, −0.5)", "least_direct_gap_eV": 1.59, "least_direct_gap_at": "Γ", "band_gap_with_spin_orbit_eV": 1.54}, "ground_state": {"method": "r²SCAN+rVV10", "program": "dft", "energy_above_hull_meV_per_atom": 101, "band_gap_eV": 0.87, "magnetic_order": "none"}, "notes_on_the_results": {"notes": ["Spin–orbit coupling doesn't change the gap in r²SCAN on this structure, and so is taken not to change HSE06's.", "The remaining notes are on the crystal's structure and ground state.", "Another structure of this formula, one built by analogy with a form of HfOS, in space group P2_13, lies 20 meV per atom below the crystal."]}, "run_times": {"this_property": ["HSE06 single point with band energies (6 atoms, 150 k-points, bands at 6 k-points): 11 s on 16 vCPUs (AMD EPYC).", "r²SCAN single point, 2 runs (6 atoms): 7 s (96 k-points) and 10 s (384 k-points) on 4 vCPUs (AMD EPYC).", "r²SCAN single point with band energies (6 atoms, 240 k-points, bands at 340 k-points): 6 s on 16 vCPUs (AMD EPYC).", "r²SCAN single point with band energies (6 atoms, 240 k-points, bands at 15 k-points): 7 s on 4 vCPUs (AMD EPYC).", "r²SCAN+SOC single point with band energies (6 atoms, 140 k-points, with a search for the band edges over many further k-points): 6 s on 16 vCPUs (AMD EPYC).", "Together these used 7.7 vCPU-minutes.", "Of these, the runs added for a study of the band edges with spin–orbit coupling (methods run: r²SCAN, r²SCAN+SOC) used 4.8 vCPU-minutes.", "A calculation may also rest on runs that weren't added for it."]}}